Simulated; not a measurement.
{"formula": "Sr2AcPaN4", "space_group": "P2/m", "property": "spin–orbit splittings at the band edges", "method": {"name": "r²SCAN with spin–orbit coupling", "program": "dft", "known_error": "In our tests on 11 semiconductors with no atom heavier than tellurium, r²SCAN's split-off energies were typically 5% under the measured ones (in Carrier and Wei, arXiv:cond-mat/0403409), while its gaps are usually too narrow, and its spin splittings have had only one test against measurement (Sakano et al., arXiv:1205.3005)."}, "notes": ["The bands, and so the gap, were made self-consistent with spin–orbit coupling, with no atom moved.", "The crystal has an inversion, which with time reversal keeps every level twofold, so no band's spins are split.", "Coordinates of k are in the reciprocal axes of the conventional cell.", "The remaining notes are on the crystal's structure and ground state.", "Few compounds of Pa have been made, so a missing competing phase is likelier than usual.", "With spin–orbit coupling a gap in r²SCAN is usually too narrow, so it needn't be nearer the real one than the gap without."], "values": {"r²SCAN_gap_without_the_coupling_eV": 0.82, "r²SCAN_gap_with_the_coupling_eV": 0.64, "valence_top_at": "Γ", "conduction_bottom_at": "zone-boundary point k = (0.5, 0.5, −0.5)", "valence_spin_splitting_meV": 0, "valence_spin_splitting_coefficient_α_eV_Å": 0, "conduction_spin_splitting_meV": 0, "conduction_spin_splitting_coefficient_α_eV_Å": 0}, "structure": {"cell": {"a": 6.448, "b": 3.732, "c": 6.539, "beta": 110.38}, "sites": [["Sr", "1a", 0, 0, 0], ["Sr", "1f", 0, 0.5, 0.5], ["Ac", "1e", 0.5, 0.5, 0], ["Pa", "1g", 0.5, 0, 0.5], ["N", "2m", 0.2963, 0, 0.7156], ["N", "2n", 0.2852, 0.5, 0.2797]], "relaxed_in": "r²SCAN", "starting_structure": "a calculated one from the Alexandria database"}, "ground_state": {"method": "r²SCAN", "program": "dft", "energy_above_hull_meV_per_atom": 55, "magnetic_order": "none"}, "notes_on_the_results": {"notes": ["Without the coupling, neither edge is a threefold level that lies clear of the other bands, so no split-off energy is given.", "The remaining notes are on the crystal's structure and ground state.", "At its size, the gap in r²SCAN is typically 20 to 40% too narrow, by our tests, and can be under half the real one."]}, "run_times": {"this_property": ["r²SCAN+SOC single point with band energies (8 atoms, 96 k-points, with a search for the band edges over many further k-points): 64 s on 16 vCPUs (Intel Xeon)."]}}